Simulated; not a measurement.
{"formula": "TiB2", "space_group": "P6/mmm", "property": "the elastic constants, and the bulk, shear and Young's moduli", "method": {"name": "small strains, starting from the crystal as relaxed in optB86b-vdW", "program": "VASP 6.6.1", "run_in": "optB86b-vdW", "as_run": ["VASP strained the relaxed crystal, in optB86b-vdW."], "in_general": "The cell is strained slightly along each independent direction, its atoms are relaxed, and the elastic constants are read from the stresses, in the ground state's own method and magnetic order. The moduli are Hill's means for a dense polycrystal at 0 K. They say how a perfect crystal gives at first, and nothing of when it yields or breaks. Our DFT code, VASP or ABINIT gives the forces and stresses, and our own scripts fit the constants to them. Outside our DFT code they also relax the atoms, and they correct VASP's stress for its cutoff."}, "notes": ["VASP strained the relaxed crystal, in optB86b-vdW."], "structure": {"cell": {"a": 3.027, "c": 3.215}, "sites": [["Ti", "1a", 0, 0, 0], ["B", "2d", "1/3", "2/3", 0.5]], "relaxed_in": "optB86b-vdW", "starting_structure": "a measured one from the Crystallography Open Database"}, "values": {"bulk_modulus_in_GPa": 257, "shear_modulus_in_GPa": 258, "Young's_modulus_in_GPa": 579}, "notes_on_the_results": {"notes": ["Elastic constants in GPa (atoms relaxed under strains of about 2%, x along a and y in the plane of a and b): C₁₁ = 651, C₁₂ = 69.7, C₁₃ = 109, C₃₃ = 452, C₄₄ = 262.", "A polycrystal, by Hill's mean: bulk modulus 257 GPa, shear modulus 258 GPa, Young's modulus 579 GPa, Poisson's ratio 0.12."]}, "run_times": {"this_calculation": ["The learned potential PET-OMat, finite-difference Hessian to precondition DFT's relaxation, 4 runs (3 atoms): 1 to 15 s each on 4 vCPUs (Intel Xeon), summing to 32 s.", "VASP, optB86b-vdW relaxation in a fixed cell for the elastic constants, 4 runs (3 atoms, 13,248 k-points): from 57 s (1 step) to 6.2 min (2 steps) on 16 vCPUs, summing to 14 min.", "Together these used 3.8 vCPU-hours."]}}